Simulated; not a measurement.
{"fragment": "CHCHCHC", "formula": "C4H3", "covered_by": "O*, 12 in the cell, or 11.8 a nm²", "face": "Ru(0001)", "about": "Part of a network of reactions for the thermal atomic layer deposition of Ru on itself. The slab was cut from the crystal at rev-vdW-DF2's lattice (a = 2.711, c = 4.276 Å), and is 6.4 Å thick, with its lowest 50% of atoms held. In rev-vdW-DF2's tests of this slab with Cl, CO and an adatom, a finer k-mesh than the energies' moved an energy of adsorption by up to 0.01 eV (0.5%), a wider cell (where the site was the same) by 0.01 eV (0.6%), and more held layers by 0.07 eV (3.3%), where the percentages are of those energies' mean size.", "method": "Plane-wave PAW DFT in our DFT code. rev-vdW-DF2 made the structures and vibrations, from starts that learned potentials proposed, and r²SCAN+rVV10, optB88-vdW and RPBE are single points on those structures. optB88-vdW is close kin to rev-vdW-DF2, so their agreement shows little. RPBE has no dispersion, so it binds large fragments too weakly, to the slab and to each other. A star marks what is adsorbed. Energies are electronic, with no zero-point energy unless they say so. PET-MAD ran with D3 dispersion. The slab is Ru64, with its lowest 32 atoms held, in a cell of 1.02 nm² by 25 Å, with a dipole correction. Its k-mesh is 2×2 shifted for structures and 3×3 shifted for energies, which are extrapolated from a Gaussian smearing of 0.2 eV. Each energy had a search for lower electronic states. rev-vdW-DF2's also tested for a magnet, and the other methods have spin only where it found one. In a bond or a structure the slab's atoms are marked (s) and the layer's (l), and z is from the slab's highest atom under the layer alone. Atoms count as bonded within 1.22 times the sum of their covalent radii plus 0.1 Å, and hollows of different stacking aren't told apart. Wavenumbers are with the slab held still, so by the reduced mass the stretch of a bond to one of its atoms is too low, by up to about half where that atom is much the lighter. The layer is held still too, so the stretch of a heavy atom's bond to one of its light atoms can be several times too low. The layer's copies are spectators, and whatever the equation names is added to them. Every structure has that same count, which stay whole on the slab but are arranged anew, and its energy is taken against the layer alone, as its own search arranged it, which needn't be the lowest way. What is added can squeeze the spectators into the rest of a small cell, which can cost more than on a wide face at this coverage. Only a metal atom that is added, bare or in a complex, may bond to spectators, and not if one of its ligands is their like. Any other bond to one counts as another species, and so as another step. Whether such a layer would form, or last at a process's temperature, isn't tested here.", "the_layer_alone_in_rev-vdW-DF2": {"copies_by_their_bonds": {"O to 3 Ru": 12}}, "known_errors": ["Against 9 binding energies of H, O and small molecules on Ru, Rh and Ir, derived from measurements, the mean absolute error was 0.33 eV (29% of the mean size) in rev-vdW-DF2, 0.49 (43%) in r²SCAN+rVV10, 0.33 (29%) in optB88-vdW and 0.29 (25%) in RPBE. In rev-vdW-DF2, all of them were too strong. RPBE's error is mostly that of NH₃ and two alkanes, which it binds too weakly or not at all. In rev-vdW-DF2, 7 differences between them of over 0.2 eV (0.61 on average) were 25% off, and 100% had the right sign. So rev-vdW-DF2 missed our pass mark (0.2 eV and 25%, with differences under 50% off and 85% right in sign). Trends between faces are barely tested. No measured case had a halogen, a precursor or a large ligand, or was on Mo or a compound.", "That check is of clean faces. Among spectators only two values were checked, water's binding among O on Ru and CO's barrier to burning among O on Rh (with 0.44 of a layer, against the measured 0.5), and the mean absolute error was 0.18 eV (20% of the mean size) in rev-vdW-DF2, 0.33 (37%) in r²SCAN+rVV10, 0.18 (21%) in optB88-vdW and 0.27 (30%) in RPBE. These are too few for a pass.", "A lower arrangement may exist. A fragment that is no step's reactant has seldom had such a start.", "Of 161 random states and tops on covered faces, a search twice as long from another seed found one lower by over 0.1 eV for 29 (18%), by 1.12 eV at most, and only a higher one for 25. It found one for 1 of the 2 that had none.", "In 14 random cases with no spin in the narrower cells, VASP's r²SCAN+rVV10 gave the saddles' heights over their two ends within 0.008 eV of this program's on average (1.0% of their mean size), and 0.04 eV at worst."], "search": "The learned potential PET-MAD relaxed 56 starts, and then 32 changes to the lowest. Some were set aside, as it bonded to a spectator (5 starts); it broke up (4 starts); a spectator rose out of contact with the slab (4 starts). Another learned potential relaxed the lowest again. DFT relaxed 5 of the proposed structures.", "reaction": "4 CH4(g) → CHCHCHC* + 6.5 H2(g)", "its_energy_eV": {"covered": {"rev-vdW-DF2": 5.41, "r²SCAN+rVV10": 5.75, "optB88-vdW": 5.56, "RPBE": 7.2, "range": "1.79 eV, 30% of their mean size (0.34 eV without RPBE)", "signs": "agree"}, "clean": {"rev-vdW-DF2": 3.01, "r²SCAN+rVV10": 3.36, "optB88-vdW": 3.21, "RPBE": 4.56}}, "rise_from_the_clean_face_eV": {"rev-vdW-DF2": 2.4, "r²SCAN+rVV10": 2.39, "optB88-vdW": 2.35, "RPBE": 2.63, "range": "0.28 eV, 11% of their mean size (0.05 eV without RPBE)", "signs": "agree"}, "in_rev-vdW-DF2": {"bonded": "C to 3 Ru; C to 1 Ru (×2); C to 2 Ru", "bonded_on_the_clean_face": "C to 3 Ru (×2); C to 1 Ru (×2)", "bonds_to_the_slab_Å": {"C1–Ru(s)": [1.95, 1.99, 2.02], "C2–Ru(s)": [2.24], "C4–Ru(s)": [2.43], "C6–Ru(s)": [2.08, 2.09]}, "own_bonds_Å": {"C1–C2": 1.42, "C2–H3": 1.09, "C2–C4": 1.44, "C4–H5": 1.1, "C4–C6": 1.43, "C6–H7": 1.09}, "bader_charge_e": -0.44, "bader_charges_e": {"C1": -0.39, "C2": -0.06, "H3": 0.11, "C4": -0.04, "H5": 0.1, "C6": -0.26, "H7": 0.11}, "work_function_eV": {"the_layer_alone": 6.48, "with_it": 5.63}, "wavenumbers_cm-1": "188 206 351 390 474 550 599 611 765 792 807 874 998 1086 1143 1202 1333 1367 3046 3057 3094", "to_the_nearest_spectators_Å": ["H7–O(l) 2.41", "H7–O(l) 2.58", "C1–O(l) 2.65"], "structure_Å": "C1 0.00 0.00 1.20; C2 -1.07 -0.36 2.06; H3 -1.13 -1.27 2.65; C4 -1.89 0.80 2.25; H5 -2.74 0.81 2.95; C6 -1.37 2.01 1.71; H7 -1.47 2.94 2.28; Ru(s) -1.35 -0.69 -0.14; Ru(s) 1.40 -0.70 0.04; Ru(s) -0.01 1.69 0.16; Ru(s) -2.63 1.65 0.09; O(l) -2.61 4.76 1.20; O(l) 0.02 4.77 1.22; O(l) 1.34 -2.28 1.24"}, "run_times": ["a search for a fragment's layers with the learned potential PET-MAD (82 atoms): 707 s on 16 vCPUs (AMD EPYC).", "anneals by molecular dynamics, and relaxations with a learned potential, and not DFT (76 atoms): 113 s on one shared H100.", "relaxations with a learned potential, and not DFT, 2 runs (76 to 83 atoms): 1 s each on one shared H100.", "rev-vdW-DF2 relaxation of a slab in our DFT code, 9 runs (76 to 83 atoms): 34 to 229 s each on 16 vCPUs (AMD EPYC, Intel Xeon).", "rev-vdW-DF2 single point on a slab in our DFT code, with a search for lower electronic states, 4 runs (76 to 83 atoms): 18 to 298 s each on 16 vCPUs (AMD EPYC).", "a search for a fragment's poses with the learned potential PET-MAD (71 atoms): 184 s on 16 vCPUs (AMD EPYC).", "a search for a fragment's poses among spectators with the learned potential PET-MAD (83 atoms): 192 s on 16 vCPUs (AMD EPYC).", "r²SCAN+rVV10 single point on a slab in our DFT code, with a search for lower electronic states, 2 runs (76 to 83 atoms): 155 to 158 s each on 16 vCPUs (AMD EPYC).", "optB88-vdW single point on a slab in our DFT code, with a search for lower electronic states, 2 runs (76 to 83 atoms): 57 to 69 s each on 16 vCPUs (AMD EPYC).", "RPBE single point on a slab in our DFT code, with a search for lower electronic states, 2 runs (76 to 83 atoms): 37 to 141 s each on 16 vCPUs (AMD EPYC, Intel Xeon).", "rev-vdW-DF2 force constants of an adsorbate by finite differences in our DFT code, 2 runs (83 atoms): 293 to 404 s each on 16 vCPUs (AMD EPYC)."]}